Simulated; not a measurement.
{"formula": "Pt7Sb", "space_group": "Fm-3m", "property": "electron–phonon coupling and superconductivity", "method": {"name": "Harmonic phonons and their coupling to the electrons by linear response in r²SCAN, without spin–orbit coupling, and then the isotropic Eliashberg equations, with an assumed μ* of 0.13, the conventional value (arXiv:cond-mat/9604124), which we take at the phonons' root mean square energy", "program": "dft", "known_error": "In our tests on 39 superconductors it gave 0.3 to 5.5 times the measured transition temperature, and typically 1.3 times, on 20 its λ was typically 1.5 times the value inferred from experiment, and a few metals that hardly superconduct, or don't, got transitions of up to 12 K."}, "notes": ["The mesh of phonons stands for a supercell 11 Å wide. The electrons' smearing of 0.4 eV, with which the phonons were calculated, can hide a weak charge-density wave. For the sums over the Fermi surface, the phonons and their coupling were interpolated onto a much denser mesh.", "Our own script gets the gap at 0 K, which is Δ and not 2Δ, from the isotropic transition by Mitrović's fit, the coherence length from that gap, and the penetration depth from λ and the plasma energy, as means over directions for a crystal without defects."], "caution": "Some of these results are doubtful; see the notes after them.", "structure": {"cell": {"a": 7.985}, "sites": [["Pt", "4a", 0, 0, 0], ["Pt", "24d", 0, 0.25, 0.25], ["Sb", "4b", 0.5, 0.5, 0.5]], "relaxed_in": "r²SCAN", "starting_structure": "a calculated one from the Materials Project"}, "values": {"electron_phonon_coupling_lambda": 0.68, "lambda_by_the_element_that_moves": {"Pt": 0.62, "Sb": 0.06}, "three_lowest_branches_share_of_lambda_percent": 42, "most_strongly_coupled_share_of_the_zone_that_gives_half_of_lambda_percent": 38, "superconducting_temperature_K": 1.7, "superconducting_temperature_at_other_mu_star_K": {"0.10": 2.4, "0.16": 1.2}, "superconducting_temperature_anisotropic_K": 2.1, "superconducting_temperature_by_mcmillans_formula_K": 2.0, "superconducting_temperature_by_allen_and_dynes_formula_K": 2.0, "superconducting_gap_meV": 0.27, "gap_spread_percent": 79, "london_penetration_depth_nm": 68, "coherence_length_nm": 120, "sommerfeld_coefficient_with_phonon_enhancement_mJ_per_K2_per_mol_of_formula_units": 42, "states_of_both_spins_at_fermi_level_per_eV_per_atom": 1.31, "plasma_energy_eV": 3.8, "root_mean_square_fermi_speed_1e6_m_per_s": 0.26, "coupling_weighted_logarithmic_mean_phonon_energy_meV": 6.9, "coupling_weighted_root_mean_square_phonon_energy_meV": 9.4, "lambda_times_mean_square_phonon_energy_meV2": 60, "phonon_energy_below_which_half_of_lambda_lies_meV": 6.9, "highest_phonon_energy_meV": 22}, "ground_state": {"method": "r²SCAN", "program": "dft", "energy_above_hull_meV_per_atom": 34, "magnetic_order": "none"}, "notes_on_the_results": {"notes": ["The density of states is averaged over much less than 0.1 eV, and a mean over that range differs from it.", "The anisotropic transition temperature is from equations that let the gap vary over the Fermi surface, and follow the density of states away from the Fermi level. At a quarter of that temperature, the middle 90% of the states at the Fermi level have gaps of 0.17 to 0.40 meV, a spread of 79% of their mean.", "With an eighth of the points on the mesh for the Fermi surface, λ comes out 19% lower, and the transition 0.9 K lower. The density of states on the mesh for the Fermi surface is 5% above the converged one, so λ is probably about as much too high. The figure that is given for the states at the Fermi level is the converged one, and not the mesh's. The phonons' own mesh wasn't refined.", "The Fermi level lies on a narrow peak, where the density of states is 29% above its mean over about 0.2 eV either way. The smeared phonons don't feel that peak, and scattering would wash it out, so λ may be too high. Spin fluctuations are left out, and if they are strong here they would lower the transition, or remove it. Spin–orbit coupling is left out, which may matter with Pt."]}, "run_times": {"this_property": ["r²SCAN single point, 2 runs (8 atoms): 6 s (4×4×4 k-mesh) and 8 s (9×9×9 k-mesh) on 4 vCPUs.", "r²SCAN relaxation (8 atoms, 7×7×7 k-mesh, 2 steps): 4 s on 4 vCPUs (AMD EPYC 9R45).", "r²SCAN DFPT electron–phonon coupling with its ground state, Boltzmann resistivity and Eliashberg equations (8 atoms, 6×6×6 k-mesh, 2×2×2 q-mesh, 16×16×16 fine k- and q-mesh): 16 min on 16 vCPUs (AMD EPYC).", "Together these used 4.3 vCPU-hours."]}}